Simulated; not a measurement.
{"material": "amorphous Ge₃₉As₂₆Te₃₅", "family": "selector and phase-change alloys", "design": {"base": "Ge", "second": "Te", "second_percent": 35, "third": "As", "third_percent": 26, "fourth": null, "fourth_percent": 0}, "nominal_atomic_percent": {"As": 26.0, "Ge": 39.0, "Te": 35.0}, "method": "One cell of this glass, which learned potentials quenched from the melt and DFT then relaxed. One cell's values scatter about the glass's. The melts were cooled under a load, which was chosen to bring six trial glasses near their measured densities. So fast a quench leaves more disorder than a real glass has, and the composition may really crystallise or unmix. VASP then calculated the cells in r²SCAN+rVV10 at one k-point, without spin. A cell counts as relaxed if no force is over 0.15 eV/Å. A learned potential proposes how the ions follow a strain or a field, and directions in which it slides are pinned. That can leave one cell's modulus a fifth too high. The moduli are Voigt's averages, an upper bound. Neighbours are counted within 0.4 Å of the sum of their covalent radii but not across four-membered rings, and their means are over the atoms. The mean bond length averages each kind of bond's median. The formation energy is from the elements' crystals and molecules, whose runs had their own cutoff and k-meshes, with no correction. The electrons' responses are plain r²SCAN's. The spectrum is of independent electrons on a finer mesh, with the empty bands raised by HSE06's shift. Tauc's line is fitted where α is 100,000 to 400,000 per cm. The index is at 1550 nm, from that spectrum alone. The index leaves out the defects' absorption, below the Tauc gap or under 0.25 eV in r²SCAN. A nearly gapless cell's index can be a fifth from the others'.", "check_against_measurements": {"summary": "Against measurements on chalcogenide films and glasses, this method's mean error, and its root-mean-square error in a change, were: density 3% low and 4% (32 cases, and 1 with no value); Young's modulus 14% low and 20% (32 cases); index 7% high and 11% (18 cases); dielectric constant κ 4% high and 24% (8 cases, and 2 with no value); Tauc gap 22% low and 29% (27 cases). Over amorphous materials of all sorts, they were 1% high and 2% for 50 bond lengths, and 1% high and 13% for 53 coordination numbers. Between like materials the Tauc gap did no better than predicting no change. There were too few cases to judge dielectric constant κ. No formation energy or thermal conductivity was compared.", "properties": {"density": {"bar": "met", "least_change_taken_as_resolved": "10%"}, "Young's modulus": {"bar": "missed, with an error in a change of 20%, against a bar of 13% and 44% for predicting no change", "least_change_taken_as_resolved": "22%"}, "refractive index": {"bar": "missed, with an error in a change of 11%, against a bar of 3.5% and 22% for predicting no change", "least_change_taken_as_resolved": "13%"}, "mean bond length": {"bar": "missed, with an error in a change of 2.7% among films, against a bar of 2% and 22% for predicting no change", "least_change_taken_as_resolved": "4%"}, "mean coordination number": {"bar": "missed, with an error in a change of 13% (15% among films), against a bar of 10% and 69% for predicting no change", "least_change_taken_as_resolved": "17%"}}, "failed": {"Tauc gap, between like materials": "an error in a change of 29%, against a bar of 9% and 24% for predicting no change"}}, "atoms_in_the_cell": {"As": 26, "Ge": 39, "Te": 35}, "density_g_per_cm3": 5.401, "youngs_modulus_gpa": 32.54, "mean_coordination": 3.06, "mean_bond_length_angstrom": 2.608, "formation_energy_ev_per_atom": 0.086, "bulk_modulus_gpa": 24.729, "shear_modulus_gpa": 12.704, "failures": [], "structure_from_the_learned_potential": {"cubic_cell_side_angstrom": 14.117, "positions_angstrom": {"As": [[10.704, 12.304, 2.186], [12.513, 10.619, 8.471], [13.749, 12.628, 13.716], [11.043, 8.904, 7.368], [12.492, 14.06, 12.122], [9.771, 4.082, 2.41], [2.309, 9.854, 4.888], [6.244, 4.847, 3.775], [2.285, 11.112, 8.784], [11.563, 5.681, 2.841], [0.212, 10.637, 12.317], [7.523, 12.013, 0.265], [11.393, 2.238, 2.789], [8.561, 11.081, 2.315], [1.459, 8.102, 6.469], [8.843, 2.84, 6.404], [6.701, 3.789, 7.201], [9.953, 5.312, 8.538], [7.451, 10.378, 8.117], [10.828, 12.166, 11.77], [3.933, 11.237, 6.131], [3.937, 9.561, 9.781], [8.963, 6.811, 5.381], [4.987, 3.554, 5.398], [9.109, 10.155, 6.281], [3.436, 2.376, 2.994]], "Ge": [[5.1, 9.609, 7.561], [12.19, 5.529, 0.419], [14.0, 9.989, 2.196], [8.884, 11.151, 10.406], [12.291, 10.366, 10.938], [6.243, 6.415, 12.816], [11.519, 11.66, 14.099], [9.921, 0.517, 1.816], [1.434, 12.119, 10.839], [3.119, 4.971, 0.117], [13.879, 5.942, 8.126], [4.416, 3.029, 11.363], [5.053, 10.971, 11.648], [11.77, 5.97, 12.048], [10.973, 2.453, 12.496], [3.053, 6.67, 10.528], [3.044, 5.418, 5.606], [13.902, 7.362, 4.776], [11.006, 8.308, 11.498], [9.851, 12.588, 6.308], [6.257, 1.76, 8.463], [4.688, 12.665, 2.809], [4.864, 8.796, 3.47], [8.378, 4.453, 10.333], [9.257, 8.918, 1.266], [0.537, 9.395, 8.405], [5.672, 10.358, 14.101], [0.899, 2.463, 6.288], [6.105, 13.898, 1.175], [12.885, 13.648, 7.655], [0.634, 12.075, 5.39], [10.086, 7.693, 9.268], [6.526, 7.156, 4.738], [8.566, 4.46, 4.528], [5.103, 1.809, 13.533], [8.374, 0.441, 5.625], [0.985, 7.661, 2.605], [2.948, 0.093, 3.793], [10.143, 7.661, 3.333]], "Te": [[7.63, 0.982, 3.075], [0.202, 0.274, 10.298], [12.56, 2.144, 6.98], [0.469, 7.668, 10.424], [3.37, 6.545, 2.837], [9.371, 4.97, 12.713], [6.547, 8.159, 1.306], [12.036, 13.019, 5.005], [5.042, 7.0, 6.948], [2.386, 0.237, 6.396], [8.769, 9.288, 12.502], [0.735, 13.234, 2.943], [8.063, 1.875, 10.383], [6.869, 12.739, 11.052], [10.314, 13.64, 8.641], [5.921, 4.202, 0.347], [2.079, 4.252, 11.678], [6.32, 13.769, 6.981], [3.898, 1.434, 9.386], [7.524, 7.98, 9.196], [1.884, 4.207, 8.047], [6.132, 11.297, 4.543], [12.123, 9.123, 0.388], [0.525, 6.352, 0.364], [12.208, 9.314, 4.256], [3.403, 12.889, 12.319], [12.151, 4.414, 9.693], [9.073, 0.932, 13.538], [5.779, 5.151, 10.32], [12.566, 5.322, 5.617], [2.603, 1.907, 0.52], [1.187, 3.523, 3.886], [3.475, 10.767, 1.476], [12.661, 2.839, 0.516], [3.741, 7.535, 13.001]]}}, "structure_relaxed_by_dft": {"cubic_cell_side_angstrom": 14.166, "positions_angstrom": {"As": [[10.699, 12.305, 2.191], [12.514, 10.69, 8.473], [13.783, 12.598, 13.784], [11.091, 8.937, 7.342], [12.536, 14.11, 12.282], [9.85, 3.99, 2.489], [2.249, 10.042, 4.902], [6.292, 4.748, 3.853], [2.244, 11.236, 8.792], [11.587, 5.685, 2.885], [0.156, 10.622, 12.325], [7.55, 12.021, 0.261], [11.502, 2.178, 2.882], [8.54, 11.118, 2.327], [1.503, 8.254, 6.448], [8.887, 2.802, 6.506], [6.736, 3.782, 7.286], [9.882, 5.321, 8.569], [7.474, 10.379, 8.202], [10.86, 12.241, 11.799], [3.938, 11.299, 6.212], [3.805, 9.635, 9.841], [9.004, 6.76, 5.403], [5.024, 3.49, 5.496], [9.125, 10.184, 6.331], [3.495, 2.387, 2.902]], "Ge": [[5.056, 9.624, 7.637], [12.279, 5.511, 0.439], [14.016, 10.053, 2.253], [8.842, 11.277, 10.432], [12.28, 10.422, 10.941], [6.275, 6.456, 12.858], [11.53, 11.617, 14.139], [9.949, 0.492, 1.917], [1.353, 12.19, 10.876], [3.137, 4.916, 0.081], [13.84, 5.998, 8.194], [4.47, 3.069, 11.399], [4.984, 11.061, 11.674], [11.825, 5.997, 12.05], [11.03, 2.479, 12.606], [3.023, 6.744, 10.573], [3.095, 5.404, 5.561], [13.981, 7.439, 4.809], [10.995, 8.339, 11.438], [9.897, 12.631, 6.286], [6.277, 1.748, 8.547], [4.735, 12.73, 2.824], [5.042, 8.83, 3.459], [8.385, 4.461, 10.449], [9.305, 8.95, 1.295], [0.511, 9.481, 8.397], [5.657, 10.392, 14.153], [0.978, 2.487, 6.246], [6.142, 13.913, 1.144], [13.08, 13.579, 7.595], [0.663, 12.151, 5.479], [10.09, 7.713, 9.236], [6.57, 7.085, 4.72], [8.627, 4.393, 4.607], [5.218, 1.757, 13.512], [8.379, 0.427, 5.648], [0.999, 7.711, 2.598], [2.998, 0.129, 3.758], [10.165, 7.652, 3.369]], "Te": [[7.59, 1.03, 3.105], [0.099, 0.287, 10.373], [12.715, 2.047, 7.055], [0.476, 7.798, 10.456], [3.417, 6.703, 2.789], [9.438, 4.984, 12.807], [6.623, 8.194, 1.284], [12.083, 13.057, 4.971], [5.006, 7.037, 6.917], [2.556, 0.278, 6.369], [8.733, 9.365, 12.432], [0.733, 13.347, 2.999], [8.087, 1.874, 10.454], [6.811, 12.834, 11.096], [10.476, 13.744, 8.574], [5.982, 4.175, 0.298], [2.081, 4.274, 11.706], [6.409, 13.771, 7.122], [3.875, 1.494, 9.393], [7.525, 7.925, 9.058], [1.833, 4.304, 8.035], [6.153, 11.411, 4.638], [12.229, 9.088, 0.39], [0.539, 6.392, 0.358], [12.194, 9.363, 4.245], [3.326, 13.004, 12.319], [12.079, 4.399, 9.73], [9.137, 0.99, 13.689], [5.81, 5.233, 10.396], [12.651, 5.364, 5.624], [2.678, 1.771, 0.477], [1.246, 3.51, 3.773], [3.486, 10.855, 1.473], [12.727, 2.769, 0.567], [3.747, 7.507, 13.075]]}}, "run_times": ["melt and quench on a learned NEP in LAMMPS, and an anneal on PET-MAD-S 1.6, 6 runs (100 atoms): 882 to 932 s each on 4 vCPUs (AMD EPYC).", "r²SCAN+rVV10 relaxation in VASP, 6 runs (100 atoms): 569 to 894 s each on 16 vCPUs (AMD EPYC, Intel Xeon).", "r²SCAN response to a field in VASP, 3 runs (100 atoms): 2,244 to 3,474 s each on 16 vCPUs (AMD EPYC).", "r²SCAN+rVV10 force constants in VASP, 3 runs (100 atoms): 507 to 655 s each on 16 vCPUs (AMD EPYC).", "r²SCAN+rVV10 elastic constants in VASP, 6 runs (100 atoms): 757 to 1,023 s each on 16 vCPUs (AMD EPYC, Intel Xeon).", "HSE06 levels in VASP, 4 runs (100 atoms): 235 to 334 s each on 16 vCPUs (AMD EPYC, Intel Xeon).", "r²SCAN optical spectrum in VASP, 4 runs (100 atoms): 407 to 571 s each on 16 vCPUs (AMD EPYC, Intel Xeon).", "r²SCAN response to a field in VASP, with no result: 88 s on 16 vCPUs (Intel Xeon)."]}